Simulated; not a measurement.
{"material": "amorphous SiO₂/largely crystalline HfO₂ with an oxide layer of 50% Ce and 50% Ge", "family": "dipole layers between amorphous silica and largely crystalline hafnia", "design": {"dopant": "Ge", "codopant": "Ce", "share": 50}, "added_cations_1e14_per_cm2": {"Ce": 3.63, "Ge": 3.63}, "method": "Learned potentials made this structure. NEP89 quenched the two films, and PET-MAD relaxed them, and then, with every mass set to 25 u, melted the middle of the stack at 5000 K, held it at 3200 K for 4.5 ps, cooled it to 1400 K in 9 ps and then to 100 K, and relaxed it. r²SCAN at 500 eV (PAW, Γ point, dipole correction) then relaxed it for up to 12 steps, towards 0.12 eV/Å. Atoms tagged 0 stayed where the potentials put them, and those tagged 2 moved as one body. The undoped stacks' and crystalline oxides' values were calculated beforehand in the DFT code, with the same PAW files. A threshold shift is the vacuum step of a blank, which is the same stack with a layer of HfO₂, less this stack's.", "check_against_measurements": "This method missed its check: for six elements, differences between mean shifts were 0.32 V off, where 0.25 was allowed and predicting no change gives 0.44. That supports a large change's direction, and not its size. The other quantities are unchecked. No measured shift was compared for Ce. No measured shift was compared for Ge.", "limits": "There is no silicon channel, gate metal or fixed charge, and the layer was put at the interface by hand. The potentials have no explicit long-range electrostatics. PET-MAD's energies favour large dipoles more than r²SCAN's do, so it probably exaggerates differences between layers. The slab's free faces can set its gap. The melt's height is fixed by an assumed volume for each oxide, which the added thickness mostly repeats.", "note": "This is one small glass. Its step scatters from glass to glass by 0.6 to 1.2 V, depending on the layer, so only the mean of many is a prediction. A state's shares are as the DFT code divides it among the atoms, and another division would give other shares.", "zero_of_the_shifts": "The blank only adds HfO₂ to HfO₂, which should shift nothing, yet its vacuum step lies 0.26 ± 0.05 V from that of the stack with no layer, for an unknown cause. So the zero of these shifts is unsure by about that much, and those from the blank were mostly more negative than the measured ones.", "threshold_shift_of_all_cells_V": {"mean": -0.392, "standard_error": 0.061, "cells": 122, "mean_from_the_stack_with_no_layer": -0.126}, "r2SCAN": {"vacuum_step_hafnia_less_silica_eV": -0.757, "slab_gap_eV": 0.968, "highest_filled_state_shares": {"O": 0.95, "Si": 0.0, "Hf": 0.03, "Ce": 0.01, "Ge": 0.01}, "lowest_empty_state_shares": {"O": 0.04, "Si": 0.0, "Hf": 0.0, "Ce": 0.95, "Ge": 0.0}, "threshold_shift_V": -0.787, "largest_force_left_eV_per_angstrom": 3.281, "dopants": {"Ce": {"effective_coordination_number": 4.32, "oxygen_bond_angstrom": 2.174, "share_of_its_oxygens_on_Si": 0.5, "share_of_its_oxygens_on_Hf": 0.78}, "Ge": {"effective_coordination_number": 4.1, "oxygen_bond_angstrom": 1.779, "share_of_its_oxygens_on_Si": 0.31, "share_of_its_oxygens_on_Hf": 0.62}}, "Si_O_Si_bridges": 39, "oxygens_on_one_Si": 19, "O_O_bonds": 0}, "structure_from_the_learned_potentials": {"cell_angstrom": [10.5, 10.5, 29.0], "elements": "O Si Si Si O O O Si O O O O O O O Si O O Si Si O O Si O O Si O O Si O Si O Si O Si O O O Si O O O O O Si Si O O O Si O O O O Si O O Si O O O O O Si O Si O Si Si Si O O O O O Hf O Hf O O Hf Hf Hf Hf Hf O O O Hf O O O O Hf O Hf O O O O O O O O O O O O O Hf O Hf Hf O Hf Hf O O O O Hf Hf O O O Hf O O Hf O Hf Hf Hf O O O Hf O O O O Hf O O Ce O Ge O O O O O Ce O Ce Ce Ge O Ge O O O O O Ge O O O", "tags": "111010100110101011000100100011101000011111101111011010101000010100111010111121111111212121222221221212221222122122211111211122211122221122122121111111111111111111111111", "positions_angstrom": [[1.168, 5.994, 12.262], [6.008, 9.717, 10.09], [1.762, 7.465, 11.75], [6.634, 8.382, 7.311], [10.11, 0.379, 12.075], [3.826, 2.789, 8.626], [7.283, 10.257, 11.013], [9.465, 2.589, 8.079], [0.504, 2.255, 7.615], [6.844, 6.637, 10.508], [1.211, 7.566, 10.18], [0.215, 10.23, 7.573], [5.139, 8.825, 11.111], [9.564, 5.928, 5.892], [4.913, 0.309, 9.556], [0.152, 10.073, 5.937], [2.472, 4.304, 10.707], [6.361, 2.326, 9.685], [8.408, 1.641, 5.642], [4.251, 2.934, 7.086], [5.741, 6.997, 7.313], [3.952, 8.222, 13.783], [5.97, 5.375, 7.234], [7.142, 5.053, 6.17], [7.684, 4.211, 10.807], [5.689, 0.572, 5.904], [8.088, 7.968, 6.768], [10.138, 7.206, 8.202], [7.703, 2.627, 10.556], [0.474, 3.658, 12.353], [6.436, 5.101, 10.28], [8.391, 1.663, 7.277], [3.765, 3.822, 11.599], [6.766, 9.087, 8.753], [2.854, 0.858, 5.95], [1.548, 0.157, 5.278], [4.211, 0.313, 5.234], [1.121, 0.64, 9.76], [10.34, 6.751, 9.717], [7.116, 4.469, 17.71], [5.053, 4.713, 11.083], [8.524, 8.628, 12.628], [8.289, 0.303, 13.886], [4.683, 4.481, 6.787], [7.33, 0.448, 12.591], [4.712, 7.858, 12.355], [6.096, 7.178, 12.862], [9.052, 2.259, 9.652], [3.076, 2.492, 6.025], [3.399, 7.299, 15.022], [0.072, 5.165, 9.986], [6.43, 4.784, 8.67], [9.2, 7.482, 10.565], [9.149, 4.119, 7.682], [0.142, 1.849, 15.942], [2.651, 0.53, 7.56], [3.355, 7.199, 11.668], [9.586, 7.378, 6.669], [9.504, 0.503, 5.244], [8.792, 3.213, 5.243], [6.974, 1.133, 5.053], [4.137, 2.296, 11.154], [6.045, 9.573, 6.398], [4.782, 1.921, 9.712], [5.433, 1.809, 6.941], [8.686, 4.574, 6.188], [5.86, 0.079, 13.241], [5.456, 0.12, 14.825], [0.991, 4.668, 11.225], [1.196, 0.878, 8.194], [6.023, 1.555, 15.416], [10.424, 8.464, 5.771], [0.494, 8.939, 17.671], [3.291, 6.807, 18.822], [3.39, 3.694, 18.767], [9.933, 9.662, 13.778], [10.253, 1.372, 22.131], [3.386, 8.715, 19.722], [6.402, 7.239, 17.793], [8.07, 5.273, 20.095], [6.641, 0.618, 19.838], [10.199, 8.699, 19.587], [7.247, 2.791, 16.438], [6.79, 3.728, 19.637], [6.753, 5.15, 23.52], [1.478, 8.129, 20.341], [5.004, 9.102, 23.884], [5.272, 2.431, 20.3], [5.004, 7.734, 22.414], [5.328, 5.244, 19.856], [3.249, 3.9, 21.934], [6.753, 6.618, 22.125], [10.256, 3.9, 21.937], [10.252, 5.149, 23.523], [3.251, 1.371, 22.129], [6.296, 5.745, 16.302], [5.0, 3.853, 23.885], [1.506, 9.099, 23.886], [3.303, 3.844, 13.181], [10.252, 6.619, 22.13], [5.156, 7.892, 20.366], [1.505, 3.852, 23.897], [1.502, 1.042, 23.946], [8.503, 1.046, 23.945], [1.516, 2.145, 20.286], [8.499, 6.297, 23.944], [6.76, 3.898, 21.937], [5.004, 1.044, 23.938], [10.174, 6.708, 18.61], [5.004, 2.484, 22.413], [6.76, 9.148, 21.931], [10.24, 5.196, 19.962], [1.502, 7.734, 22.411], [1.502, 6.296, 23.944], [8.504, 7.736, 22.412], [10.274, 1.82, 19.364], [9.121, 2.362, 16.008], [6.047, 9.398, 15.722], [2.394, 8.234, 15.898], [9.407, 0.021, 19.504], [10.253, 10.396, 23.517], [3.391, 1.733, 19.455], [8.288, 2.319, 20.32], [6.892, 9.695, 18.491], [3.255, 6.62, 22.129], [6.755, 10.399, 23.516], [10.255, 9.148, 21.93], [10.024, 3.708, 18.782], [6.746, 6.826, 19.782], [8.458, 7.856, 20.305], [1.502, 2.487, 22.42], [8.505, 2.488, 22.418], [3.252, 10.395, 23.516], [8.508, 3.854, 23.895], [7.92, 6.693, 15.588], [4.687, 6.73, 15.775], [3.252, 5.148, 23.521], [6.757, 1.37, 22.126], [6.803, 1.972, 18.282], [5.005, 6.296, 23.947], [8.506, 9.102, 23.887], [1.353, 4.467, 13.983], [3.252, 9.147, 21.929], [4.722, 0.09, 19.928], [3.828, 2.598, 15.572], [1.676, 5.231, 20.249], [5.82, 8.902, 17.386], [2.292, 10.395, 19.092], [4.138, 9.09, 17.767], [8.566, 5.831, 12.773], [1.013, 8.7, 12.462], [7.586, 1.968, 12.03], [10.127, 9.752, 10.549], [0.41, 0.445, 15.144], [2.195, 10.186, 16.916], [0.417, 7.057, 16.513], [7.744, 7.186, 11.98], [2.358, 6.032, 14.801], [3.338, 5.234, 19.569], [3.853, 0.411, 15.003], [0.571, 1.478, 17.484], [10.156, 8.125, 15.051], [7.365, 4.313, 14.985], [1.299, 2.912, 15.318], [8.563, 5.516, 14.464], [3.481, 1.515, 17.424], [10.214, 5.183, 14.973], [5.168, 3.938, 16.159]]}, "structure_after_r2SCAN": {"cell_angstrom": [10.5, 10.5, 29.0], "elements": "O Si Si Si O O O Si O O O O O O O Si O O Si Si O O Si O O Si O O Si O Si O Si O Si O O O Si O O O O O Si Si O O O Si O O O O Si O O Si O O O O O Si O Si O Si Si Si O O O O O Hf O Hf O O Hf Hf Hf Hf Hf O O O Hf O O O O Hf O Hf O O O O O O O O O O O O O Hf O Hf Hf O Hf Hf O O O O Hf Hf O O O Hf O O Hf O Hf Hf Hf O O O Hf O O O O Hf O O Ce O Ge O O O O O Ce O Ce Ce Ge O Ge O O O O O Ge O O O", "tags": "111010100110101011000100100011101000011111101111011010101000010100111010111121111111212121222221221212221222122122211111211122211122221122122121111111111111111111111111", "positions_angstrom": [[1.321, 6.256, 12.264], [6.086, 9.889, 9.998], [1.872, 7.726, 11.704], [6.634, 8.382, 7.311], [10.286, 0.658, 12.05], [3.826, 2.789, 8.626], [7.4, 10.453, 10.751], [9.465, 2.589, 8.079], [0.504, 2.255, 7.615], [7.028, 6.673, 10.421], [1.268, 7.759, 10.149], [0.215, 10.23, 7.573], [5.254, 9.042, 11.078], [9.564, 5.928, 5.892], [4.93, 0.421, 9.481], [0.152, 10.073, 5.937], [2.564, 4.517, 10.731], [6.391, 2.404, 9.789], [8.408, 1.641, 5.642], [4.251, 2.934, 7.086], [5.741, 6.997, 7.313], [4.174, 8.518, 13.753], [5.97, 5.375, 7.234], [7.142, 5.053, 6.17], [7.755, 4.2, 10.881], [5.689, 0.572, 5.904], [8.088, 7.968, 6.768], [10.138, 7.206, 8.202], [7.779, 2.592, 10.642], [0.646, 3.924, 12.473], [6.569, 5.135, 10.274], [8.391, 1.663, 7.277], [3.873, 3.995, 11.579], [6.766, 9.087, 8.753], [2.854, 0.858, 5.95], [1.548, 0.157, 5.278], [4.211, 0.313, 5.234], [1.189, 0.682, 9.759], [10.399, 6.926, 9.741], [7.57, 4.835, 17.591], [5.162, 4.857, 11.08], [8.412, 9.214, 12.426], [8.646, 0.464, 14.022], [4.683, 4.481, 6.787], [7.757, 0.208, 12.56], [4.845, 8.105, 12.315], [6.243, 7.389, 12.752], [9.095, 2.253, 9.647], [3.076, 2.492, 6.025], [3.699, 7.623, 15.029], [0.108, 5.359, 10.094], [6.43, 4.784, 8.67], [9.282, 7.754, 10.572], [9.149, 4.119, 7.682], [0.589, 2.294, 15.98], [2.651, 0.53, 7.56], [3.462, 7.464, 11.662], [9.586, 7.378, 6.669], [9.504, 0.503, 5.244], [8.792, 3.213, 5.243], [6.974, 1.133, 5.053], [4.153, 2.44, 11.165], [6.045, 9.573, 6.398], [4.813, 2.011, 9.736], [5.433, 1.809, 6.941], [8.686, 4.574, 6.188], [6.234, 0.087, 13.222], [5.894, 0.394, 14.767], [1.095, 4.89, 11.286], [1.196, 0.878, 8.194], [6.441, 1.876, 15.272], [10.424, 8.464, 5.771], [0.906, 9.481, 17.59], [3.932, 7.303, 18.846], [4.015, 4.211, 18.762], [10.392, 10.194, 13.884], [10.886, 1.935, 22.052], [3.99, 9.205, 19.673], [6.849, 7.604, 17.738], [8.664, 5.776, 19.939], [7.273, 1.048, 19.758], [10.778, 9.26, 19.541], [7.659, 3.143, 16.315], [7.383, 4.212, 19.55], [7.386, 5.714, 23.44], [2.07, 8.664, 20.262], [5.638, 9.666, 23.805], [5.884, 2.94, 20.225], [5.638, 8.298, 22.334], [5.945, 5.757, 19.837], [3.882, 4.464, 21.854], [7.386, 7.182, 22.046], [10.89, 4.463, 21.857], [10.886, 5.712, 23.443], [3.884, 1.934, 22.049], [6.639, 6.107, 16.265], [5.633, 4.417, 23.805], [2.139, 9.663, 23.806], [3.519, 4.092, 13.185], [10.885, 7.182, 22.05], [5.783, 8.44, 20.302], [2.138, 4.416, 23.817], [2.135, 1.605, 23.867], [9.136, 1.609, 23.866], [2.14, 2.646, 20.212], [9.132, 6.861, 23.864], [7.393, 4.461, 21.857], [5.637, 1.607, 23.859], [10.756, 7.227, 18.57], [5.637, 3.048, 22.333], [7.394, 9.711, 21.851], [10.85, 5.712, 19.928], [2.136, 8.297, 22.332], [2.135, 6.859, 23.864], [9.137, 8.3, 22.332], [10.839, 2.343, 19.377], [9.566, 2.777, 15.943], [6.508, 9.728, 15.707], [2.749, 8.586, 15.933], [9.879, 0.56, 19.516], [10.886, 10.96, 23.437], [3.998, 2.259, 19.355], [8.912, 2.896, 20.236], [7.463, 10.028, 18.471], [3.888, 7.183, 22.05], [7.388, 10.963, 23.436], [10.888, 9.712, 21.85], [10.702, 4.224, 18.74], [7.351, 7.339, 19.729], [9.083, 8.368, 20.239], [2.135, 3.05, 22.341], [9.138, 3.052, 22.339], [3.885, 10.959, 23.436], [9.141, 4.417, 23.816], [8.157, 7.143, 15.478], [4.985, 7.029, 15.753], [3.885, 5.712, 23.441], [7.39, 1.934, 22.046], [7.396, 2.343, 18.185], [5.638, 6.859, 23.867], [9.14, 9.666, 23.807], [1.594, 4.848, 14.021], [3.885, 9.711, 21.849], [5.332, 0.605, 19.787], [4.28, 2.934, 15.354], [2.279, 5.762, 20.204], [6.343, 9.287, 17.373], [2.842, 10.883, 19.028], [4.656, 9.556, 17.701], [8.857, 6.362, 12.715], [1.132, 8.97, 12.404], [7.874, 1.845, 12.06], [10.088, 9.986, 10.548], [0.918, 0.922, 15.117], [2.712, 10.618, 16.91], [0.739, 7.536, 16.478], [7.83, 7.495, 11.827], [2.639, 6.391, 14.781], [3.972, 5.732, 19.601], [4.283, 0.712, 14.961], [1.016, 1.887, 17.491], [10.401, 8.554, 14.986], [7.734, 4.706, 14.892], [1.721, 3.362, 15.392], [8.858, 5.977, 14.396], [3.929, 2.04, 17.297], [10.491, 5.642, 14.951], [5.597, 4.238, 16.073]]}, "run_times": ["melt and quench of 2 cells with the learned potential PET-MAD, 64 runs (168 atoms): 2,917 to 5,629 s each on 4 vCPUs (AMD EPYC, Intel Xeon).", "r²SCAN relaxation, 128 runs (168 atoms): 474 to 12,619 s each on 16 vCPUs (AMD EPYC, Intel Xeon).", "HSE06 single point, 4 runs (168 atoms): 518 to 1,249 s each on 16 vCPUs (AMD EPYC, Intel Xeon)."]}